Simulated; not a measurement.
{"formula": "Am2Ru2O7", "space_group": "Fd-3m", "property": "relaxed structure and formation energy", "method": {"name": "r²SCAN", "program": "dft", "known_error": "On compounds of Pa to Cm in our tests, with or without rVV10, it missed over 50 measured formation enthalpies by 0.07 to 0.08 eV per atom and 147 volumes by 2.2% on average."}, "notes": ["DFT took every step of the relaxation. No distortion of lower symmetry was looked for, except any that an order of spins or orbitals brings, so the crystal may be unstable against one.", "The values with spin–orbit coupling rest on a further run, with no atom moved and the spins started along c. All the others leave it out. With Pa to Cm we haven't tested the coupling's effect on the formation energy against measurement, and it can differ much between functionals and between programs.", "The hull is built from a list of measured and predicted phases of these elements, in the same method. Most of those were relaxed by a learned potential and then loosely by DFT, which in a few left the potential's cell as it was.", "In our tests the cohesive energies of 22 transition metals missed by 0.4 eV per atom on average, and a compound carries its elements' errors in proportion.", "In our tests the cohesive energies of Th to Cm missed by up to 1 eV per atom.", "The density takes Am's mass number as 243.", "A label such as O1 counts that element's sites, in the structure's order.", "Our list of phases has no other structure of this formula, so none was compared.", "Nearly all the compounds of Am from which the hull is built are copies of like elements' compounds, so a missing competing phase is likelier than usual.", "A partly filled 5f shell has several states in r²SCAN, and a calculation can end in one that is up to 0.1 eV per atom above the lowest, with another gap and another ranking of the magnetic orders. In our tests against measurement, r²SCAN bound trivalent americium too weakly, by about 0.8 eV for each Am atom, and tetravalent by 0.4. So it can make americium divalent where it really isn't.", "The moments on americium are the spins alone, without the orbital moment. In trivalent americium, the usual kind, the orbital moment cancels the spin, so americium may really have no moment.", "Americium has no stable isotope, so this crystal is radioactive.", "Without a U, r²SCAN can turn an insulating oxide or halide with moments into a metal.", "The magnetic orders were compared without spin–orbit coupling, which is strong on Ru, and can change which is lowest.", "r²SCAN can give a metal moments that are too large, or that the real one lacks, and can choose the wrong order."], "caution": "Some of these results are doubtful; see the notes after them.", "structure": {"origin_choice": 2, "cell": {"a": 10.296}, "sites": [["Am", "16c", 0, 0, 0], ["Ru", "16d", 0.5, 0.5, 0.5], ["O", "8a", 0.125, 0.125, 0.125], ["O", "48f", 0.4154, 0.125, 0.125]], "relaxed_in": "r²SCAN", "before_relaxation": {"source": "a guess, made by putting other elements into another crystal's structure, with its cell estimated from like compounds, by learned potentials and a fit to DFT's volumes", "space_group": "Fd-3m", "origin_choice": 2, "cell": {"a": 10.241}, "sites": [["Am", "16c", 0, 0, 0], ["Ru", "16d", 0.5, 0.5, 0.5], ["O", "8a", 0.125, 0.125, 0.125], ["O", "48f", 0.4184, 0.125, 0.125]]}}, "values": {"formation_energy_eV_per_atom": -2.173, "energy_above_hull_meV_per_atom": 2, "cohesive_energy_eV_per_atom": 5.54, "band_gap_eV": 0.0, "states_at_fermi_level_per_eV_per_atom": 0.19, "unenhanced_sommerfeld_coefficient_mJ_per_K2_per_mol_of_atoms": 0.44, "density_g_per_cm3": 9.74, "volume_Å3_per_atom": 12.4, "magnetic_order": "ferrimagnetic", "kind_of_order_is_decided_in_this_method": true, "net_moment_μB_per_formula_unit": 10.0, "formation_energy_with_spin_orbit_eV_per_atom": -2.206, "band_gap_with_spin_orbit_eV": 0.0, "states_at_fermi_level_with_spin_orbit_per_eV_per_atom": 0.32, "dimensions_of_bonding": 3, "is_polar": false, "nearest_neighbours_Å": {"Ru–O": 2.02, "Am–O": 2.23}, "neighbours": {"Am": "8 O (2 at 2.23 and 6 at 2.49 Å)", "Ru": "6 O at 2.02 Å [RuO₆ octahedron, angles 82 to 98°]", "O1": "4 Am at 2.23 Å", "O2": "2 Ru at 2.02 Å (129° apart) and 2 Am at 2.49 Å"}, "shortest_distances_of_other_pairs_Å": {"Am–Am": 3.64, "Am–Ru": 3.64, "Ru–Ru": 3.64}, "lowest_mixture_of_other_formulas": [{"formula": "Am11O20", "space_group": "P-1", "share_of_atoms": 0.512, "formation_energy_eV_per_atom": -3.176, "structure_is_by_analogy": true}, {"formula": "RuO2", "space_group": "P4_2/mnm", "share_of_atoms": 0.459, "formation_energy_eV_per_atom": -1.193, "structure_is_from": "the Materials Project"}, {"formula": "Ru", "share_of_atoms": 0.029}], "energy_above_that_mixture_meV_per_atom": 2}, "notes_on_the_results": {"notes": ["The states at the Fermi level are averaged over about 0.1 eV. Its bands overlap so little that this average may be what gives it most of them, so they and the Sommerfeld coefficient are only rough.", "Through its 8 O, Am shares edges with 6 Am and 6 Ru. Through its 6 O, Ru shares edges with 6 Am, and corners with 6 Ru (Ru–O–Ru 129°).", "The formation energy is relative to distorted double hcp Am (antiferromagnetic in r²SCAN, unlike the real metal), hcp Ru and O₂ molecules.", "The relaxed crystal is itself among the listed phases, one built by analogy with a form of Sm₂Ru₂O₇.", "In its magnetic order, a distortion strains the crystal by up to 0.2% and shifts atoms by up to 0.02 Å, which is averaged out in the structure that is given. Before that averaging, 1/4 of Am has 8 O (2 at 2.24 and 6 at 2.49 Å) and 3/4 has 8 O (2 at 2.23, 2 at 2.47 and 4 at 2.51 Å).", "It has no gap, as the valence and conduction bands overlap, by at least 0.08 eV. r²SCAN puts the filled 5f levels of americium too high and the empty ones too low, which can close a gap, and then makes its magnetic order unreliable.", "With spin–orbit coupling it has no gap, as the valence and conduction bands, of both spins together, overlap by at least 0.03 eV. Without it there is none, as they overlap by at least 0.08 eV. The two overlaps come from different k-points, so a change in them needn't all be the coupling's."]}, "run_times": {"relaxation_and_ground_state": ["r²SCAN single point, 13 runs (22 atoms, 4×4×4 k-mesh, spin-polarised): from 19 s to 40 s (both of those: light settings) on 4 vCPUs (AMD EPYC), summing to 6.0 min.", "r²SCAN single point, 14 runs (spin-polarised): from 16 s (22 atoms, 4×4×4 k-mesh, light settings) to 86 s (22 atoms, 7×7×7 k-mesh) on 16 vCPUs, summing to 9.6 min.", "r²SCAN relaxation, 5 runs (spin-polarised): from 41 s (22 atoms, 5×5×5 k-mesh, 6 steps) to 6.7 min (44 atoms, 72 k-points, 7 steps) on 16 vCPUs, summing to 17 min.", "r²SCAN single point with band energies, 5 runs (22 atoms, 7×7×7 k-mesh, spin-polarised): from 38 s (bands at 11 k-points) to 2.8 min (bands at 290 k-points) on 16 vCPUs, summing to 8.0 min.", "r²SCAN single point with density of states (22 atoms, 4×4×4 k-mesh, 8×8×8 k-mesh for the density of states, spin-polarised): 45 s on 16 vCPUs (Intel Xeon).", "r²SCAN+SOC single point with density of states (22 atoms, 4×4×4 k-mesh, 8×8×8 k-mesh for the density of states): 13 min on 16 vCPUs (Intel Xeon).", "r²SCAN+SOC single point with band energies (22 atoms, 4×4×4 k-mesh, bands at 18 k-points): 3.3 min on 16 vCPUs (AMD EPYC).", "Together these used 14 vCPU-hours."]}}